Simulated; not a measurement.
{"formula": "AcRu2Si2", "space_group": "I4/mmm", "property": "Mössbauer parameters", "of": {"nucleus": "99Ru"}, "method": {"name": "r²SCAN", "program": "dft", "known_error": "In our tests its isomer shifts missed 11 measured ones by 0.06 mm/s on average, of a range of 1.9."}, "notes": ["The parameters are for atoms at rest. Velocities are for the γ ray of 89.4 keV. The coupling is eQVzz, for the excited level's tabulated quadrupole moment Q of +231 mb (Stone, IAEA, INDC(NDS)-0833, 2021).", "The isomer shift is against Ru metal, from the density at the nucleus by a straight line that is fitted to the measured shifts of 11 sites. Four of those are complex ions, which we calculated in salts of our own choice. We haven't compared this nucleus's calculated couplings with measured ones.", "The values leave out spin–orbit coupling."], "structure": {"cell": {"a": 4.262, "c": 10.462}, "sites": [["Ac", "2a", 0, 0, 0], ["Ru", "4d", 0, 0.5, 0.25], ["Si", "4e", 0, 0, 0.3503]], "relaxed_in": "r²SCAN", "starting_structure": "a calculated one from the Alexandria database"}, "values": {"sites": {"Ru": {"isomer_shift_mm_per_s": -0.32, "quadrupole_coupling_mm_per_s": 0.43, "Vzz_1e21_V_per_m2": 5.49, "asymmetry": 0, "Vzz_axis": "along c"}}}, "ground_state": {"method": "r²SCAN", "program": "dft", "energy_above_hull_meV_per_atom": 0, "magnetic_order": "none"}, "notes_on_the_results": {"notes": ["By Löwdin's projections, Ru's d orbitals hold 7.52 electrons, and dxy + dx²−y² − (dxz + dyz)/2 − dz² is −0.23, with z along the axis of Vzz. These counts move charge from anions to cations, so they compare only between sites with like neighbours, and to about 0.03 electron. A positive imbalance makes Vzz more positive, but uneven p orbitals, which aren't counted, often outweigh it."]}, "run_times": {"this_property": ["r²SCAN single point with electric field gradients, 2 runs (5 atoms): 9 s (1,944 k-points) and 16 s (4,096 k-points) on 4 vCPUs (AMD EPYC).", "r²SCAN single point (5 atoms, 972 k-points): 7 s on 4 vCPUs (AMD EPYC).", "Together these used 2.1 vCPU-minutes."]}}